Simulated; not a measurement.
{"title": "A matched pair for the selective deposition of HfO₂: Hf(MeCp)₂Me₂, with no inhibitor, on W(110) and on SiO₂", "precursor": "Hf(MeCp)₂Me₂ [dimethylbis(methylcyclopentadienyl)hafnium]", "series": ["Selective deposition: Hf(MeCp)₂Me₂ [dimethylbis(methylcyclopentadienyl)hafnium], with no inhibitor, on two surfaces. The first is each member in turn, and the second is amorphous SiO₂ with 4.1 OH per nm²", "Selective deposition: each precursor, with no inhibitor, on two surfaces. The first is bare W(110), and the second is amorphous SiO₂ with 4.1 OH per nm²"], "method": "Plane-wave PAW DFT, on periodic slabs. Learned potentials quenched any glass and proposed the poses and paths, and r²SCAN+rVV10 refined the lowest, so it gives the structures, bond lengths and charges. The other functionals' energies are single points on those structures, with hybrids only where the slab has a gap. A lower pose or path may exist, and only a few sorts of first reaction were searched.", "known_errors": "Such calculations failed our test of whether they predict a measured selectivity. A kinetic rule, which we fixed beforehand, turned their energies into a call of growth on one surface, on the other, or with no selectivity. It was right for 22 of 50 published cases (44%), where always saying “no selectivity” is right for 25. Of the 25 selective cases it got 6 and had 3 backwards, and it called 9 of the other 25 selective. Where all the functionals agreed it was right for 19 of 38. On 24 further cases it got 11, as does that same guess. This tests the slabs, the energies and that rule together, and says nothing of any one energy's accuracy. The simpler comparisons of rates that are given here weren't tested themselves, and neither they nor the methods' agreement should be read as a forecast of whether or where a film grows. Each surface is one small, ideal patch, which is taken to stay as it is. A rate is that of the most reactive site that was found, however scarce, so a face with few such sites can seem as reactive as one with many. Steps, grain boundaries, dirt, later reactions, the precursor's decomposition in the gas and the growth of nuclei are left out, so a ratio of first steps' rates isn't a film's selectivity. This method's transition states missed our check against measurements: r²SCAN+rVV10 put 18 of 19, mostly of small molecules on silicon and metals, lower against the gas than experiments do, and was off by 0.38 eV on average (76% of their mean size, or 3.7 decades in a rate at 250 °C), and rev-vdW-DF2 by 0.30 eV (59%). A second check judged r²SCAN+rVV10's mean errors by pass marks that we fixed beforehand. Its measurements are mostly of small molecules, and its desorptions mostly of weakly bound ones, near 200 K. The 55 free-energy barriers to desorption from metals were 22% off, mostly too high, which passes, but is no better than guessing one value for all (rev-vdW-DF2 was 30% off, mostly too low, and misses). Without Au and Ag r²SCAN+rVV10's error is 32%, which would miss. The 31 on bare oxides and graphite were 18% off, which passes (rev-vdW-DF2 was 29% off, and misses). The 20 prefactors of desorption were 1.5 decades off, mostly too high, which only just passes, but is no better than guessing one value for all. The 16 free-energy barriers to a first reaction on metals were 26% off, mostly too low, which misses (rev-vdW-DF2 was 26% off, mostly too low, and misses). The 14 free-energy barriers to a layer's decomposition on metals were 51% off, mostly too high, which misses, and is no better than guessing one value for all (rev-vdW-DF2 was 50% off, and misses). The worst was four times too high, in a perfect layer that left its fragments no free site, and 3 more layers gave no value. The 10 chances that a precursor reacts at a collision were 4.2 decades off, too high in 8, which misses, and is no better than guessing one value for all (rev-vdW-DF2 was 4.0 decades off, too high in 8, and misses). About half of those references are our estimates from the dose that saturates a face, whereas the calculation is for its best site. The 12 chances that H₂ or CH₄ reacts at a collision with a metal were 1.6 decades off, too high in 12, which passes (rev-vdW-DF2 was 1.0 decades off, too high in 10, and passes). The 43 full layers' densities were 27% off, which misses. On metals the outcome was right for 42 of 43 molecules that react on heating, and 18 of 27 that leave whole, which misses. Another 5 of its slowest cases hadn't ended. No rate was checked for a precursor of Mo, Ru or Hf, on a native oxide, or for any precursor on a layer. The SiO₂ slab isn't in its lowest form. The values here count from the slab as it was prepared, unless they say otherwise.", "definitions": "Energies are electronic ones, in eV, with no zero-point term. A binding energy, a top and a reaction energy count from the surface and the molecule apart, and are negative where they lie lower. A reaction's top is its highest saddle, or what stands in for one, and its products may lie higher still. Its barrier is that top above the whole molecule's bound state, as it's given. No barrier was searched between that state and the gas or a path's start, so the desorption barrier is taken as the binding's size. A reaction's values are those of the site where its path was followed, and its product may lie lower at another. A table of the fastest reaction's rates takes each method's own fastest at each temperature. A star marks what is bound to the surface, and ·H a molecule or ligand that has taken up a hydrogen.", "rates": {"about": "Rates are by transition-state theory, from each named method's energies on r²SCAN+rVV10's structures, with a value for each temperature. The spread is the range of the methods' logarithms. rev-vdW-DF2 and optB88-vdW are close kin, so their agreement shows little. Gases are ideal, with their translation, rigid rotation, symmetry number and spin. Calculated vibrations are r²SCAN+rVV10's harmonic ones, of the whole molecule and of the surface's light atoms that it engages. A small imaginary one counts as real, and any under 50 cm⁻¹ is raised to that. Estimated vibrations come from a rule of ours, which turns a gas's rigid motions into soft vibrations and is fitted to calculated ones, so their prefactors are only typical ones. On 919 calculated states, most of them outside that fit, it misses the free energy's thermal part by 12% on average (about 13-fold in a rate at 280 °C), and by far more with bulky ligands, so it's shifted to match a like calculated state where there is one. Every site is taken to cover 0.2 nm², to match the calculated one, to ignore its neighbours and to trap each molecule that strikes it while it's empty. Desorption follows from that by detailed balance. “At once” marks a constant over kT/h, about 10¹³ s⁻¹, where this theory fails and no spread is given. A reaction's rate is how fast an unreacted site is converted for good, if that were its only reaction. A product can fall back until its by-product leaves, or until a further step uses it up, which is assumed to take a second. Only the time that a site spends unreacted is counted, so a rate can exceed that step's. An H atom that splits off an arriving molecule on a metal is assumed not to return. The rate includes the wait for a molecule, so it can't exceed the collisions, and methods that all reach that limit may still differ on the barrier. Tunnelling, other conformers and a weakly bound molecule's free gliding are left out, so the spread isn't the whole error. These are single steps on an ideal face, and not rates of growth.", "celsius": [150, 250, 350], "pressures_Pa": {"precursor": 10}}, "surfaces": {"W(110)": {"is": "bare W(110)", "work_function_eV": {"r²SCAN+rVV10": 4.99}}, "SiO₂": {"is": "amorphous SiO₂ with 4.1 OH per nm²", "note": "This is one patch of 1.5 nm² of one glass, whose sites differ from each other and from other patches'. It has strained small rings, and hollows about 5 Å deep.", "slab's_band_edges_from_the_vacuum_eV": {"r²SCAN+rVV10": {"highest_filled": -8.15, "lowest_empty": -1.93}, "HSE06-D3(BJ)": {"highest_filled": -9.09, "lowest_empty": -1.75}}}}, "comparison": {"about": "These are calculated steps on ideal slabs, and no forecast of whether or where a film grows, even where the methods agree. A rule that we built on such steps called 22 of 50 published cases of selective deposition rightly (44%), where always saying “no selectivity” gets 25. What follows comes from the same states as the rates above. The precursor's uptake is how often an empty site gains it for at least a second. Where the bound molecule stays that long, every collision is assumed to count, less any that a calculated saddle before that state turns back. Otherwise it's the collisions times the chance of its likeliest reaction that leaves its central atom there. It has a range where a product can fall back or carry that atom off, or where the whole molecule, if it ignored its neighbours, would fill most sites but leaves within a second, as the further step that uses that state up takes a second or no time. Where r²SCAN+rVV10 has a by-product leave within that second, its calculated exit is the further step, and gives no range.", "log10_of_the_precursor's_uptake_on_W(110)_over_that_on_SiO₂": {"r²SCAN+rVV10": [0.7, 1.7, 2.4], "rev-vdW-DF2": [1.4, 2.3, 2.9], "optB88-vdW": [0.0, 0.1, 0.4], "spread": [1.4, 2.2, 2.5]}, "at_250_C": "By r²SCAN+rVV10, on W(110) the precursor binds by 2.8 eV and stays, and is assumed to be taken up at every collision, which is an upper limit, as any barrier on its way in is left out. On W(110) its bound state already has a bond far longer than in the gas, and so is partly reacted. On SiO₂ the precursor is taken up by reacting (O–H* + Hf(MeCp)₂Me₂ → O–Hf(MeCp)₂Me* + CH₄), at about 10^2 s⁻¹. Its calculated uptake is at least tenfold faster on W(110) by r²SCAN+rVV10 and rev-vdW-DF2, but within tenfold on the two by optB88-vdW. It's over 1 s⁻¹ on both by all 3 methods."}, "run_times": {"about": "Measured hours of all the calculations that this pair draws on, most of which other records share. A card is a GPU.", "programs": ["dft", "dft", "PET-MAD-S 1.6.0", "dft-python", "simple-dftd3 1.7"], "r²SCAN+rVV10": {"core_hours": 805.58, "card_hours": 1.55}, "rev-vdW-DF2": {"core_hours": 30.98}, "optB88-vdW": {"core_hours": 30.9}, "HSE06-D3(BJ)": {"core_hours": 1.34, "card_hours": 0.05}, "ωB97M-V": {"core_hours": 5.69, "card_hours": 0.12}, "searches, and other runs": {"core_hours": 195.51, "card_hours": 0.08}}}